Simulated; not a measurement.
{"compound": "Ti(C5H5)Cl3", "formula": "C5H5Cl3Ti", "g_per_mol": 219.3, "ligands_with_charges_guessed_from_their_bond_lengths": {"C5H5": "c1cc[cH-]c1, bound by 5 C", "Cl": "[Cl-], bound by 1 Cl"}, "crystal": "The start is a measured structure (at 296 K, Aaron J. Rossini et al., 2009, doi:10.1021/ja808390a; COD 4104265). As it's used here, it's in P2_1/m and is made of molecules, with 2 C5H5Cl3Ti in a primitive cell.", "method": "Plane-wave PAW DFT in VASP 6.6.1, at 520 eV, without spin–orbit coupling. rev-vdW-DF2 relaxed the crystal, with its cell and in its starting symmetry unless a mode at Γ proved clearly unstable, and the free molecule. r²SCAN-D4, r²SCAN+rVV10 and, in all but the dearest crystals, PBE0-D4 are single points on those structures. The compound is taken to stay this crystal and to evaporate whole: melting, other crystal forms, the loss of a ligand and decomposition weren't calculated, so a value doesn't show that it can be sublimed. Each molecule is in a cube that keeps it over 9 Å from its images, with a dipole correction. The crystal's k-mesh is 3×3×2 for its energies, in a primitive cell of 6.6×6.6×10.4 Å. PBE0's exact exchange is cut off at 7 Å in both phases. No larger or smaller molecule was tried in the vapour. Every method shares rev-vdW-DF2's harmonic vibrations. The crystal has no thermal expansion or disorder, which overstates the entropy of sublimation and the pressure. The gas is ideal, with one conformer and any mirror image. Above its melting point the real pressure is the liquid's, which is lower. The vibrations come from finite differences, of 0.007 Å in the gas and 0.015 Å in the crystal, in a cell of 112 atoms at one k-point, with Phonopy and no dipole–dipole correction. Imaginary modes count as real, and none as under 8 cm⁻¹. By our own approximation, each group that can turn has a weak further spring, so that its entropy tends to a free rotor's and doesn't grow without limit.", "known_errors": ["In a check against measurements, rev-vdW-DF2 met our marks for enthalpies and temperatures, but missed our mark for changes between like compounds. They're mostly halides, carbonyls, cyclopentadienyls and β-diketonates, with no amide or alkoxide. Some vibrations, single points and gases' shapes were redone after its first scores.", "On 69 measured crystals the enthalpy's mean error was 13% in rev-vdW-DF2, 13% in r²SCAN-D4, 19% in r²SCAN+rVV10 and 11% in PBE0-D4, with biases of +8%, +3%, +17% and +3%. Part of that is the measurements', as two of one compound differ by 13% on average, in the 39 that have several. In rev-vdW-DF2 the change between 92 like pairs was off by 14 kJ/mol (81% of its mean size), with the right sign in 40 of the 53 changes of 10 kJ/mol or more.", "On 29, the kelvins at which a measured pressure is reached were off by 8%, 12%, 8% and 12%, in that order of methods, and the pressures by a mean 1.0, 1.6, 1.0 and 1.7 powers of ten. For the 16 metal-organics, hypothetical packings included, log10 of the calculated pressure over the measured one averaged +1.2, +1.9, +0.1 and +2.4, and 9 M(acac)3's entropies of sublimation were 12 to 20% too high, which r²SCAN+rVV10's high enthalpies offset.", "Hypothetical packings were off by 24% in 25 enthalpies and 15% in 6 temperatures, in rev-vdW-DF2. The worst temperature, ZrBr4's, was off by -44%.", "A second DFT program, our DFT code, repeated 44 early crystals' static energies on the same structures. It differed by a mean 1.5% in r²SCAN+rVV10, but was always lower in rev-vdW-DF2: by 4 to 7% for compounds with carbon, and by up to 18% for halides.", "In small crystals, 680 eV (six tested) or finer grids (five) moved the static energies by 0.6% at most. Another 3 Å on the least vacuum and the mesh's least repeat (eleven) moved them by up to 0.3%, or 2% in SbI3. A larger cell for the vibrations moved six crystals' entropies by up to 1.6%, and their lowest optical modes by up to 7%, but in 39 whose first cell had forces of over 0.04 eV/Å it moved the entropy by up to 6%, and in 17 of those a low mode by 10 to 58%. ", "For a random 30 early molecules of over 35 atoms, a longer search of the gas's shapes, from another seed, gained at most 0.6 kJ/mol (0.3% of the static energy). "], "spin": {"net_unpaired_electrons": "0", "about": "No other spin of the crystal's own molecule was calculated."}, "sublimation": [{"change": "Ti(C5H5)Cl3, crystal → Ti(C5H5)Cl3, gas", "static_energy_kJ_per_mol": {"rev-vdW-DF2": 89.2, "r²SCAN-D4": 78.3, "r²SCAN+rVV10": 91.1, "PBE0-D4": 82.8, "range": "12.8 kJ/mol, 15% of their mean size"}, "enthalpy_at_298_K_kJ_per_mol": {"rev-vdW-DF2": 83.5, "r²SCAN-D4": 72.7, "r²SCAN+rVV10": 85.5, "PBE0-D4": 77.2, "range": "12.8 kJ/mol, 16% of their mean size"}, "entropy_at_298_K_and_1_bar_J_per_mol_K": 176, "zero_point_change_kJ_per_mol": -2.0}], "vapour_pressure_over_the_crystal": {"°C": [25, 50, 100, 150], "log10_Pa": {"r²SCAN-D4": [1.4, 2.4, 4.0, 5.2], "r²SCAN+rVV10": [-0.8, 0.3, 2.2, 3.6], "PBE0-D4": [0.6, 1.7, 3.3, 4.6]}, "K_at_which_it_is_133_Pa_(1_Torr)": {"rev-vdW-DF2": 363, "r²SCAN-D4": 315, "r²SCAN+rVV10": 371, "PBE0-D4": 335, "range": "56 K, 16% of their mean size"}}, "parts_of_the_first_static_energy_kJ_per_mol": {"parting_the_rigid_molecules_in_rev-vdW-DF2": 90.3, "their_relaxing_in_the_gas_in_rev-vdW-DF2": -1.1, "the_D4_term_of_r²SCAN-D4": 39.1, "the_D4_term_of_PBE0-D4": 72.1}, "in_rev-vdW-DF2": {"mean_bonds_Å": {"measured": {"Ti–Cl": 2.224, "Ti–C": 2.304}, "relaxed_crystal": {"Ti–Cl": 2.239, "Ti–C": 2.353}, "gas": {"Ti–Cl": 2.226, "Ti–C": 2.37}}, "crystal": {"density_g_per_cm3": 1.828, "short_contacts_between_molecules_Å": {"Cl···H": 2.68, "Cl···C": 3.47, "Cl···Cl": 3.61, "Ti···Cl": 4.39}, "lowest_optical_modes_at_Γ_cm-1": "19 36 37 51 53 55 56 66 74 79 86 122", "space_group": "P2_1/m", "hall_symbol": "-P 2yb", "cell_Å_and_degrees": [6.558, 10.403, 6.56, 90.0, 117.065, 90.0], "fractional_sites": "Ti 0.1529 0.7500 0.5267; Cl 0.8528 0.7500 0.6018; Cl 0.3608 0.9182 0.7280; C 0.2415 0.8181 0.2333; C 0.0156 0.8604 0.1770; C 0.8757 0.7500 0.1401; H 0.3899 0.8797 0.2782; H 0.9616 0.9599 0.1724; H 0.6948 0.7500 0.0967"}, "gas": {"Ti(C5H5)Cl3": {"search": "The learned potential OrbMol-v2 relaxed 16 shaken starts, with any groups turned, and no other isomer tried. DFT relaxed the shape that it has in the crystal's start, and the potential's lowest. They ended within 0.3 kJ/mol. One ring was then turned halfway to its next atom and it was relaxed again, which gained under 0.3 kJ/mol, if anything.", "ligand_atoms_at_bonding_distance": "Ti has 5 C and 3 Cl", "dipole_D": 4.06, "symmetry_within_0.3_Å": {"symmetry_number": 1}, "structure_Å": "Ti -0.146 0.049 0.031; Cl -1.546 -1.532 0.732; Cl -1.215 0.968 -1.691; Cl -0.233 1.604 1.622; C 1.289 -1.351 -1.218; C 1.499 -1.657 0.154; C 1.717 -0.014 -1.439; C 2.032 -0.506 0.783; C 2.167 0.512 -0.204; H 0.838 -2.009 -1.957; H 1.243 -2.592 0.644; H 1.655 0.526 -2.379; H 2.252 -0.397 1.842; H 2.507 1.529 -0.025"}}}, "doubts": ["Some of these results are doubtful; see the notes after them."], "notes_on_the_results": {"doubts": ["Free Ti(C5H5)Cl3 has 1 mode under 15 cm⁻¹ in size. Unless it's only a group's turning, such a mode swings too far in the harmonic model, and each may overstate the pressure two to four times."]}, "run_times": ["r²SCAN single point on a molecule, to choose its spin, in VASP (14 atoms): 71 s on 16 vCPUs (AMD EPYC).", "rev-vdW-DF2 relaxation of a crystal and its cell in VASP (28 atoms): 369 s on 16 vCPUs (AMD EPYC).", "rev-vdW-DF2 force constants of a crystal by finite differences in VASP (112 atoms): 2,885 s on 16 vCPUs (AMD EPYC).", "phonons and free energies from the force constants, in Phonopy (28 atoms): 3 s on 4 vCPUs (AMD EPYC).", "single points on a crystal, up to r²SCAN+rVV10, in VASP (28 atoms): 152 s on 16 vCPUs (AMD EPYC).", "single points on a crystal, up to PBE0, in VASP (28 atoms): 1,214 s on 16 vCPUs (AMD EPYC).", "rev-vdW-DF2 single point on a molecule in its crystal's shape, in VASP (14 atoms): 89 s on 16 vCPUs (AMD EPYC).", "a search of a molecule's shapes, with the learned potential OrbMol-v2 (14 atoms): 26 s on 8 vCPUs (AMD EPYC).", "rev-vdW-DF2 relaxation of a molecule in VASP, 3 runs (14 atoms): 414 to 1,541 s each on 16 vCPUs (AMD EPYC).", "rev-vdW-DF2 force constants of a molecule by finite differences in VASP (14 atoms): 1,302 s on 16 vCPUs (AMD EPYC).", "single points on a molecule, up to r²SCAN+rVV10, in VASP (14 atoms): 188 s on 16 vCPUs (AMD EPYC).", "single points on a molecule, up to PBE0, in VASP (14 atoms): 99 s on 16 vCPUs (Intel Xeon)."]}